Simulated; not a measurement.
{"formula": "KLiPbO2", "space_group": "C2/m", "property": "one free layer's structure and bands, and the energy to peel it off the crystal", "method": {"name": "r²SCAN+rVV10, with HSE06 for the gap that is marked so", "program": "dft", "known_error": "In our tests its exfoliation energies lay within the wide scatter of measurements for three crystals and 35% under the one measurement for a fourth, the gaps of 11 monolayers were on average a fifth narrower than tunnelling spectra give on a substrate (which itself narrows them), and the ionisation energies of three dichalcogenides were within 0.15 eV of the usual values on a substrate, so that with the narrow gaps their affinities came out 0.4 to 0.6 eV too large, while wide-gap BN's ionisation energy was 1.5 eV too small. Those tests were all without HSE06."}, "notes": ["Here k is in the reciprocal vectors of the layer's cell.", "The layer's other figures leave out spin–orbit coupling.", "The layer was relaxed with about 14 Å of vacuum between its images, keeping its symmetry, and wasn't tested for distortions or unstable vibrations. Its cell is converged to about 0.3% by its stress, with any steps made between relaxations in fixed cells.", "The space group and the ground state are the bulk crystal's, as are the sizes of the errors in the later notes, though their warnings about the method hold for the layer too.", "The remaining notes are on the crystal's structure and ground state.", "The gap in r²SCAN+rVV10 is typically 20 to 30% too narrow, by our tests."], "caution": "Some of these results are doubtful; see the notes after them.", "values": {"exfoliation_energy_meV_per_Å2": 19.9, "exfoliation_energy_meV_per_atom": 46, "exfoliation_energy_from_a_better_stacking_meV_per_Å2": 20.1, "layer_band_gap_eV": 3.14, "layer_gap_is_direct": false, "layer_least_direct_gap_eV": 3.35, "layer_valence_top_at": "a point near k = (0.3, −0.15)", "layer_conduction_bottom_at": "k = (0, 0.5)", "layer_band_gap_hse06_eV": 3.7, "layer_band_gap_with_spin_orbit_eV": 3.12, "layer_ionisation_energy_eV": 4.95, "layer_electron_affinity_eV": 1.81, "layer_magnetic_order": "none", "layer_thickness_between_outermost_nuclei_Å": 5.4, "layer_strain_when_freed_percent": {"least": -0.6, "greatest": 0.3}, "layer_spacing_in_the_crystal_Å": 7.46, "shortest_contact_between_layers_Å": 3.96}, "structure": {"free_layer": {"layer_group_in_its_standard_setting": "c2/m11", "cell": {"a": 3.409, "b": 7.002, "gamma": 104.09}, "columns": ["element", "x", "y", "height_Å"], "atoms": [["K", 0.9188, 0.8377, -1.176], ["K", 0.0812, 0.1623, 1.176], ["Li", 0.711, 0.4221, -0.628], ["Li", 0.289, 0.5779, 0.628], ["Pb", 0.1478, 0.2955, -2.701], ["Pb", 0.8522, 0.7045, 2.701], ["O", 0.5805, 0.1609, -1.51], ["O", 0.2638, 0.5277, -1.241], ["O", 0.7362, 0.4723, 1.241], ["O", 0.4195, 0.8391, 1.51]], "relaxed_in": "r²SCAN+rVV10"}, "bulk_crystal": {"cell": {"a": 13.669, "b": 3.4, "c": 9.639, "beta": 129.32}, "sites": [["K", "4i", -0.0095, 0, 0.1613], ["Li", "4i", 0.2514, 0, 0.9167], ["Pb", "4i", 0.3078, 0, 0.3598], ["O", "4i", 0.3294, 0, 0.8005], ["O", "4i", 0.3373, 0, 0.1664]], "relaxed_in": "r²SCAN+rVV10", "starting_structure": "a calculated one, made by putting other elements into a structure from the Materials Project or the Crystallography Open Database and relaxing it with the learned potential PET-OMat"}}, "ground_state": {"method": "r²SCAN+rVV10", "program": "dft", "energy_above_hull_meV_per_atom": 27, "magnetic_order": "none"}, "notes_on_the_results": {"notes": ["By an estimate from runs of rigid layers, the crystal would gain 0.3 meV/Å² by sliding its layers to another stacking.", "Where the edges lie is less sure than the gap, since other valleys may come close.", "In HSE06, by the DFT code, at the same positions and without spin–orbit coupling, the layer's gap is 3.70 eV, indirect by 0.26 eV. The crystal's gap in HSE06 is 3.34 eV.", "In the DFT code's r²SCAN+rVV10, the layer's gap is 3.12 eV with spin–orbit coupling and 3.14 eV without.", "The shortest contact between the crystal's layers is K–Pb, which may be partly a chemical bond, unlike those in the van der Waals crystals of our tests."]}, "run_times": {"this_property": ["r²SCAN+rVV10 single point, 11 runs (10 atoms): from 13 s (28 k-points, cell with vacuum) to 26 s (112 k-points) on 4 vCPUs (Intel Xeon), summing to 3.0 min.", "r²SCAN+rVV10 relaxation in a fixed cell, 4 runs (10 atoms, 28 k-points, cell with vacuum): from 6 s to 9 s (both of those: 5 steps) on 16 vCPUs (AMD EPYC), summing to 32 s.", "r²SCAN+rVV10 single point with band energies, 2 runs (10 atoms, 28 k-points, bands at 61 k-points, cell with vacuum): 8 to 11 s each on 16 vCPUs.", "r²SCAN+rVV10 single point with band energies, 4 runs (10 atoms, 28 k-points, cell with vacuum): from 27 s (bands at 20 k-points) to 40 s (bands at 21 k-points) on 4 vCPUs (Intel Xeon), summing to 2.1 min.", "HSE06 single point with band energies, 2 runs (10 atoms): 10 s (20 k-points, bands at 3 k-points, cell with vacuum) and 13 s (81 k-points, bands at 5 k-points) on 16 vCPUs (AMD EPYC).", "r²SCAN+rVV10+SOC single point with band energies (10 atoms, 20 k-points, bands at 13 k-points, cell with vacuum): 15 s on 16 vCPUs (Intel Xeon).", "Together these used 44 vCPU-minutes."]}}